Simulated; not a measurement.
{"formula": "Ni2CoGe", "space_group": "P4/mmm", "property": "magnetic ground state among collinear orders", "method": {"name": "r²SCAN", "program": "dft", "known_error": "On metals of V to Ni other than oxides and halides in our tests, it told rightly whether a magnet has a net moment or is an antiferromagnet in 82 of 96, made strong magnets' net moments 14% too large on average, and gave moments to 13 of 22 that have no magnetic order. Its competing phases and elements may have used any of our builds. Put on one zero, their energies agreed within 0.13 meV per atom in nine of ten, but about one magnetic run in fifty ended in another state."}, "notes": ["The moments are spins alone, and a site's is that within a sphere whose radius is about 0.4 of its atom's shortest bond.", "r²SCAN puts the magnetic metals Cr, Fe and Co too low in energy beside many of their compounds, so one that has been made can seem unstable, most of all where that element is among its competing phases.", "Plain r²SCAN's moments in the antiferromagnetic metals that we tested were about right where the measured ones are large, but 1 to 2 μB too high where those are about 2 μB or less. Plain r²SCAN also gives moments, small or large, to many metals that have no magnetic order."], "caution": "Some of these results are doubtful; see the notes after them.", "structure": {"cell": {"a": 3.558, "c": 3.561}, "sites": [["Ni", "2e", 0, 0.5, 0.5], ["Co", "1a", 0, 0, 0], ["Ge", "1c", 0.5, 0.5, 0]], "relaxed_in": "r²SCAN", "starting_structure": "a calculated one from the Alexandria database"}, "values": {"magnetic_order": "antiferromagnetic", "kind_of_order_is_decided_in_this_method": true, "net_moment_μB_per_formula_unit": 0.0, "site_moments_μB": {"Ni": [0.41, -0.41, 0.0], "Co": [1.63, -1.63]}, "list_of_orders": [{"order": "the ground state's order (spins opposed in 1/3 of the Co–Co pairs at 3.56 Å)", "energy_meV_per_magnetic_atom": -103}, {"order": "spins opposed in all of the Co–Co pairs at 3.56 Å", "energy_meV_per_magnetic_atom": -68}, {"order": "spins opposed in 2/3 of the Co–Co pairs at 3.56 Å", "energy_meV_per_magnetic_atom": -33}, {"order": "parallel spins", "energy_meV_per_magnetic_atom": 0}]}, "ground_state": {"method": "r²SCAN", "program": "dft", "energy_above_hull_meV_per_atom": 69}, "notes_on_the_results": {"notes": ["By their coarse meshes of k-points, the list's energies can be several meV off.", "Spins are opposed in 1/3 of the Co–Co pairs at 3.56 Å and in 2/3 at 5.03 Å. The spins form alternating (100) layers, 3.6 Å apart.", "This is the lowest state found from 14 collinear starts. The list's distances and energies, per Co, are from rougher runs with fewer k-points, on one structure close to the final one. With the two compared states relaxed and with the full k-points, this state lies 33 meV per Co below parallel spins. The list leaves out further states, from −88 up.", "In its magnetic order, a distortion strains the crystal by up to 2.7%, which is averaged out in the structure that is given."]}}